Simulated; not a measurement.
{"formula": "Co4Sn5", "space_group": "P2_1/m", "property": "Bader charges", "method": {"name": "r²SCAN, with Bader's analysis of the density", "program": "our DFT code", "known_error": "In our tests on over 100 crystals, our DFT code's and VASP's mean charges of an element differed by 0.01 e in the median, and by about 0.3 e at most, in perchlorates, where our DFT code's match a calculation with all the electrons."}, "notes": ["Sites are numbered by element in the order of the structure's list, and are given only where an element's atoms differ by 0.05 e or more.", "A Bader charge is not an oxidation state: in a salt it's usually smaller, and in an alloy it also counts how the atoms share the space.", "Our own script averages the atoms' charges, and gives any maximum of the density on a bond between two like atoms of a non-metal or metalloid to those atoms.", "Electrons between the atoms, as in an electride, count as an atom's unless the density has a maximum there.", "The values leave out spin–orbit coupling.", "The remaining notes are on the crystal's structure and ground state.", "r²SCAN puts the magnetic metals Cr, Fe and Co too low in energy beside many of their compounds, so one that has been made can seem unstable, most of all where that element is among its competing phases. r²SCAN puts grey tin, the reference for Sn, about 0.1 eV per atom too far below white tin, the metal (against the real difference in Mehl et al., arXiv:2010.07168). So a metal's formation energy can be about 0.1 eV too high for each Sn atom, as our fit to measured intermetallics also finds, with a wide scatter. That changes its energy above the hull only where elemental Sn is a competing phase.", "r²SCAN can give a metal moments that are too large, or that the real one lacks, and can choose the wrong order."], "caution": "The crystal's structure or ground state is in some doubt; see the notes after the results.", "structure": {"cell": {"a": 6.31, "b": 3.914, "c": 13.261, "beta": 101.43}, "sites": [["Co", "2e", 0.1136, 0.25, 0.2751], ["Co", "2e", 0.2095, 0.25, 0.0566], ["Co", "2e", 0.2467, 0.25, 0.7239], ["Co", "2e", 0.2958, 0.25, 0.506], ["Sn", "2e", -0.0048, 0.25, 0.8614], ["Sn", "2e", 0.4826, 0.25, 0.2372], ["Sn", "2e", 0.4834, 0.25, 0.9192], ["Sn", "2e", 0.6803, 0.25, 0.6202], ["Sn", "2e", 0.8814, 0.25, 0.4078]], "relaxed_in": "r²SCAN", "starting_structure": "a guess, made by putting other elements into a known structure and scaling its cell"}, "values": {"mean_charges_e": {"Co": -0.25, "Sn": 0.2}, "charges_of_unlike_sites_e": {"Co1": -0.36, "Co2": -0.19, "Co3": -0.25, "Co4": -0.2, "Sn1": 0.16, "Sn2": 0.24, "Sn3": 0.12, "Sn4": 0.27, "Sn5": 0.2}, "mean_basin_volumes_Å3": {"Co": 14.5, "Sn": 20.5}}, "ground_state": {"method": "r²SCAN", "program": "our DFT code", "energy_above_hull_meV_per_atom": 235, "magnetic_order": "antiferromagnetic"}, "notes_on_the_results": {"notes": ["The remaining notes are on the crystal's structure and ground state.", "In its magnetic order, a distortion strains the crystal by up to 0.4% and shifts atoms by up to 0.01 Å, which is averaged out in the structure that is given."]}, "run_times": {"this_property": ["Our DFT code, r²SCAN single point with Bader charges (36 atoms, 162 k-points, spin-polarised): 27 min on 16 vCPUs (AMD EPYC)."]}}